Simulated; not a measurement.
{"formula": "K2NaLiS2", "space_group": "Ibam", "property": "effective masses", "method": {"name": "r²SCAN without spin–orbit coupling or phonons, as the bare bands' conductivity masses, averaged over each edge's carriers at 300 K", "program": "The DFT code and BoltzTraP2 26.3.1", "known_error": "In our tests against HSE06 with spin–orbit coupling, r²SCAN's mean masses were 8% off for the electrons of 12 semiconductors and 13% off for the holes of nine, which were mostly too light."}, "notes": ["A carrier's mass is the harmonic mean over directions.", "The distance to the next band is the least at one k-point, among the states within 0.1 eV of the edge.", "Coordinates of k are in the reciprocal axes of the conventional cell.", "The remaining notes are on the crystal's structure and ground state.", "The gap in r²SCAN is typically 20 to 30% too narrow, by our tests."], "structure": {"cell": {"a": 6.369, "b": 14.194, "c": 6.288}, "sites": [["K", "8j", 0.2451, 0.3268, 0], ["Na", "4a", 0, 0, 0.25], ["Li", "4b", 0.5, 0, 0.25], ["S", "8j", 0.2284, 0.6008, 0]], "relaxed_in": "r²SCAN", "starting_structure": "a calculated one from the Alexandria database"}, "values": {"electron_mass_mₑ": 0.35, "electron_masses_by_direction_mₑ": {"along b": 0.33, "along a": 0.35, "along c": 0.37}, "electron_density_of_states_mass_mₑ": 0.34, "effective_density_of_conduction_states_at_300_K_per_cm3": 5e+18, "conduction_bottom_at": "Γ", "distance_to_the_next_conduction_band_eV": 1.08, "hole_mass_mₑ": 2.4, "hole_masses_by_direction_mₑ": {"along a": 1.6, "along c": 1.6, "along b": 40}, "hole_density_of_states_mass_mₑ": 4.7, "effective_density_of_valence_states_at_300_K_per_cm3": 2.5e+20, "valence_top_at": "zone-boundary point k = (0, 1, 0)", "distance_to_the_next_valence_band_eV": 0.0}, "ground_state": {"method": "r²SCAN", "program": "dft", "energy_above_hull_meV_per_atom": 16, "magnetic_order": "none"}, "run_times": {"this_property": ["r²SCAN single point with band energies (12 atoms, 32 k-points, bands at 40 k-points): 13 s on 4 vCPUs (Intel Xeon).", "r²SCAN single point with band energies, 5 runs (12 atoms, 32 k-points): from 5 s (bands at 98 k-points) to 28 s (bands at 234 k-points) on 16 vCPUs, summing to 73 s.", "BoltzTraP2, band interpolation and Boltzmann transport (12 atoms, 7 bands, 601 irreducible k-points): 15 s on 4 vCPUs (AMD EPYC).", "Together these used 21 vCPU-minutes."]}}